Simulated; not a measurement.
{"formula": "Bi2Ga4O9", "space_group": "Pbam", "property": "the elastic constants, and the bulk, shear and Young's moduli, in HSE06+D3", "method": {"name": "small strains in HSE06, starting from the crystal as relaxed in HSE06+D3", "program": "dft", "run_in": "HSE06+D3", "as_run": ["The DFT code strained the relaxed crystal in HSE06+D3. Its stresses are corrected for a coarse k-mesh by runs of r²SCAN+rVV10."], "in_general": "The crystal is relaxed in HSE06, with D3 dispersion if its ground state is in HSE06+D3 or has layers, chains or molecules, and strained slightly along each independent direction, in its magnetic order. Each cell's atoms are relaxed on a coarse k-mesh, and r²SCAN's change of stress on a fine one corrects for that, except in magnetic, correlated or nearly gapless insulators. The moduli are Hill's means at 0 K. The DFT code relaxes the crystal and each strained cell's atoms, and gives the stresses. Our own scripts combine them and fit the constants."}, "notes": ["The DFT code strained the relaxed crystal in HSE06+D3. Its stresses are corrected for a coarse k-mesh by runs of r²SCAN+rVV10."], "values": {"bulk_modulus_in_HSE06+D3_in_GPa": 106, "shear_modulus_in_HSE06+D3_in_GPa": 60, "Young's_modulus_in_HSE06+D3_in_GPa": 151}, "structure": {"cell": {"a": 7.881, "b": 8.246, "c": 5.869}, "sites": [["Bi", "4g", 0.1725, 0.3307, 0], ["Ga", "4e", 0, 0, 0.2577], ["Ga", "4h", 0.1489, 0.6645, 0.5], ["O", "2d", 0, 0.5, 0.5], ["O", "4g", 0.1486, 0.0696, 0], ["O", "4h", 0.1312, 0.0944, 0.5], ["O", "8i", 0.1316, 0.7936, 0.2418]], "relaxed_in": "HSE06+D3", "starting_structure": "a measured one from the Crystallography Open Database"}, "notes_on_the_results": {"notes": ["Elastic constants in GPa (atoms relaxed under strains of about 1%, x along a and y in the plane of a and b): C₁₁ = 144, C₁₂ = 78.3, C₁₃ = 62.5, C₂₂ = 170, C₂₃ = 72.7, C₃₃ = 229, C₄₄ = 71.4, C₅₅ = 48.1, C₆₆ = 80.3.", "A polycrystal, by Hill's mean: bulk modulus 106 GPa, shear modulus 59.7 GPa, Young's modulus 151 GPa, Poisson's ratio 0.26.", "Held at the hybrid's lattice and not its own, and with its atoms relaxed, r²SCAN+rVV10 gives a bulk modulus of 113 GPa and a shear modulus of 58.8 GPa."]}, "run_times": {"this_calculation": ["r²SCAN+rVV10 relaxation in a fixed cell for the elastic constants, 7 runs (30 atoms, 48 k-points, 5 steps): 17 s to 2.1 min each on 16 vCPUs, summing to 5.3 min.", "HSE06+D3 relaxation in a fixed cell for the elastic constants, 6 runs (30 atoms, 12 k-points): from 29 s to 43 s (both of those: 3 steps) on 16 vCPUs, summing to 3.3 min.", "r²SCAN+rVV10 single point for the elastic constants, 6 runs (30 atoms, 12 k-points): 7 to 9 s each on 4 vCPUs (AMD EPYC), summing to 50 s.", "r²SCAN+rVV10 single point for the elastic constants, 6 runs (30 atoms, 48 k-points): 6 to 12 s each on 16 vCPUs, summing to 48 s.", "Together these used 2.6 vCPU-hours."]}}